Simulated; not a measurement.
{"material": "amorphous Si₄₀Al₃₁Hf₂₉ oxynitride with 10% N", "nominal_atomic_percent": {"Al": 11.24, "Hf": 10.52, "N": 6.37, "O": 57.36, "Si": 14.51}, "how_its_cells_were_made": "The learned potential PET-MAD-S 1.6 cooled 6 melts of about 100 atoms (starting temperature 3900 to 4400 K) at 87 to 97 K/ps, with its pressure corrected to DFT's, to 45% of their starting temperature, and then to 300 K in a few ps. VASP, in r²SCAN+rVV10 without spin, then relaxed each glass's atoms and volume at 0 K. Springs kept the hot anions from pairing. So fast a quench leaves more disorder than a real glass has, and the composition may really crystallise or unmix.", "cell": "Number 3 of 6. One cell's values scatter about the glass's.", "atoms_in_the_cell": {"Al": 11, "Hf": 11, "N": 7, "O": 58, "Si": 15}, "structure": {"method": "A learned potential's quench, last relaxed in r²SCAN+rVV10 by our DFT code.", "cubic_cell_side_angstrom": 10.797, "positions_angstrom": {"Al": [[2.54, 2.27, 0.56], [2.75, 6.76, 0.86], [10.12, 1.26, 4.03], [1.13, 3.13, 5.23], [9.62, 8.33, 0.23], [10.11, 6.9, 3.05], [0.96, 8.99, 4.51], [5.85, 4.89, 5.21], [7.18, 1.06, 10.34], [5.98, 1.82, 5.19], [5.13, 1.78, 1.84]], "Hf": [[0.89, 10.66, 10.5], [4.0, 4.57, 2.14], [8.85, 3.12, 6.11], [8.32, 4.25, 9.14], [0.59, 2.43, 8.18], [7.4, 6.93, 7.07], [4.65, 9.87, 8.53], [6.32, 7.13, 0.19], [2.49, 6.28, 4.39], [10.7, 8.76, 7.79], [6.89, 8.04, 3.83]], "N": [[6.5, 0.76, 1.1], [3.35, 2.53, 2.35], [0.19, 0.29, 8.54], [9.84, 4.98, 9.96], [9.15, 2.38, 8.15], [3.46, 5.77, 8.77], [5.99, 1.39, 3.48]], "O": [[1.39, 4.12, 8.68], [8.14, 4.97, 7.26], [1.23, 1.9, 10.2], [0.78, 9.29, 6.16], [4.24, 1.89, 0.04], [5.44, 3.83, 9.15], [2.48, 8.42, 0.78], [8.63, 0.29, 9.88], [1.46, 5.95, 10.66], [6.84, 6.4, 5.12], [9.9, 3.14, 4.0], [8.76, 10.3, 7.43], [0.04, 8.86, 9.89], [9.12, 7.58, 7.57], [5.02, 8.86, 10.51], [9.97, 9.73, 1.27], [1.87, 4.51, 4.6], [5.27, 5.16, 6.82], [2.61, 8.64, 3.82], [10.78, 4.43, 1.72], [6.89, 3.41, 5.3], [8.93, 0.84, 2.73], [1.89, 2.04, 6.51], [9.06, 8.24, 3.25], [2.48, 5.93, 2.36], [1.23, 7.29, 8.08], [5.7, 3.58, 1.56], [8.25, 3.58, 2.06], [4.43, 2.34, 5.8], [5.86, 1.09, 9.07], [3.02, 6.75, 6.19], [7.56, 9.86, 2.96], [10.6, 10.21, 3.77], [1.71, 0.77, 1.58], [4.56, 5.18, 3.97], [7.21, 5.22, 0.13], [6.2, 6.39, 8.81], [7.59, 8.76, 5.69], [6.48, 7.17, 2.14], [3.55, 2.3, 8.35], [3.76, 0.09, 7.11], [8.0, 8.01, 10.62], [3.15, 0.28, 3.98], [9.19, 5.55, 3.51], [1.1, 1.8, 3.97], [4.11, 10.04, 1.92], [2.98, 10.39, 10.12], [6.65, 0.56, 6.22], [10.76, 3.59, 6.45], [3.68, 8.31, 8.12], [10.31, 6.91, 1.22], [7.53, 2.82, 10.48], [5.16, 9.01, 4.12], [4.4, 6.14, 0.72], [6.39, 9.17, 7.8], [2.89, 4.0, 0.14], [9.3, 1.31, 5.55], [0.63, 7.25, 4.12]], "Si": [[9.28, 9.85, 2.76], [2.34, 4.87, 9.67], [2.77, 7.04, 7.75], [7.17, 3.83, 0.92], [3.83, 9.66, 3.51], [9.31, 0.66, 8.47], [7.33, 10.0, 6.7], [7.18, 0.64, 2.6], [4.8, 2.32, 9.37], [3.69, 9.43, 0.48], [3.45, 1.64, 6.84], [5.05, 5.26, 8.38], [10.71, 5.48, 0.44], [2.35, 1.33, 3.01], [9.55, 4.16, 2.81]]}}, "density": {"method": "The volume that VASP's r²SCAN+rVV10 gave after the learned potential's quench.", "known_error": "It was 4% from the measured density (root mean square) in 45 oxide glasses and dense films.", "g_per_cm3": 4.89}, "thermal_conductivity": {"method": "Calculated by the harmonic theory of Allen and Feldman, in r²SCAN+rVV10 without spin, by our plane-wave PAW DFT code. That relaxed the cell's atoms again at its volume, to 0.003 eV/Å, and found its force constants by perturbation theory, at 500 eV and Γ. They were interpolated to 4×4×4 wavevectors, with the long-ranged forces of the Born charges. A mode's diffusivity sums its couplings to the others by the heat flux, and we gave that sum's delta function a Gaussian's standard deviation of 1.4 meV, which is four spacings of the lower half of the modes. The modes have Bose–Einstein statistics, and the structure is frozen at every temperature. Anharmonicity, the long free paths of sound waves, any electrons' heat and a film's interfaces are left out.", "known_error": "It usually reads low, and it failed its check on films. For about 55 bulk oxide glasses at room temperature, it gave a median 0.8 of the measured value, and 0.65 to 1.1 for eight in ten. About a quarter of those were measured as diffusivities, which we multiplied by our own heat capacities. For 19 oxide and nitride films the median was 0.8 too, but that range was 0.5 to 1.6, and it predicted the changes between one laboratory's films no better than assuming none. In–Zn and In–Ga–Zn oxides read 0.45 to 0.75, and no oxide of Hf or Zr could be checked. Other temperatures are nearly unchecked, and the cold values can be much lower still, as Si₃N₄'s was at 100 K.", "at_300_k_w_per_m_k": 0.768, "along_x_y_and_z_at_300_k_w_per_m_k": [0.73, 0.783, 0.792], "by_temperature_w_per_m_k": {"100 K": 0.367, "150 K": 0.515, "200 K": 0.625, "250 K": 0.707, "300 K": 0.768, "400 K": 0.852, "500 K": 0.904, "600 K": 0.937}}, "dielectric_response": {"method": "Perturbation theory in r²SCAN+rVV10 by our DFT code, on a shifted 2×2×2 mesh, with the ions' part from the harmonic modes at Γ. One soft mode can dominate that part in a cell.", "known_error": "These weren't themselves checked against measurements. In 356 oxide cells both constants were a median 2% above those of a method in VASP, whose static constant erred by about 25% against measured oxides. That one was 1.6 to 1.8 times too high for five of nine films with much La or Zr, and only 0.4 to 0.6 of the four highest measured constants, those of Nb₂O₅, SrTa₂O₆, LaLuO₃ and a bismuth borate.", "electronic_dielectric_constant": 3.23, "static_dielectric_constant": 10.0, "mean_born_charges_e": {"Al": 2.86, "Hf": 4.6, "N": -2.29, "O": -2.01, "Si": 3.36}}, "run_times": ["r²SCAN+rVV10 relaxation, perturbation theory with a field and Allen–Feldman sums in our DFT code (102 atoms): 571 s on 16 vCPUs (AMD EPYC)."]}